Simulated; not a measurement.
{"series": "Ce on Si's site in different crystals", "what_changes": "the host, in order of its band gap", "about": "These values are gathered from the members' own records, and the series may have further members that aren't given here. A pair of members is compared in the methods that have both. The methods disagree on it if two put it in opposite orders, each by more than any stated margin, and it's otherwise too close to tell if one is within that margin. Signs are counted likewise. A percentage is null where the mean size is within the margin. Agreement between methods doesn't show that they're right.", "quantities": [{"quantity": "the donor level, at which it stops being positive, in eV below the conduction-band bottom", "methods_and_checks": ["Each member is one guest atom in a supercell at one k-point, corrected for the cell's size, and usually by a larger cell in r²SCAN, which in narrow gaps has four. With VASP its structures were searched for in PBEsol and relaxed in r²SCAN, with rVV10 where that is named. The hybrids HSE06 and DD-RSH-CAM, in our DFT code, start mainly from those and from each other's, and r²SCAN's levels are set against HSE06's band edges, so the three aren't independent. Spin–orbit coupling is left out. Where an element has several sites, members may be on different ones. A value that isn't settled is left out, and the members' own records have further doubts. On 104 measured levels r²SCAN was 14% of the gap off on average, which passed our mark. It missed on 3d metals on a site and in Ge. On 105 measured levels HSE06 was 13% of the gap off on average, which passed our mark. It missed on 3d metals on a site, on interstitials and in Ge. On 98 measured levels DD-RSH-CAM was 16% of the gap off on average, which passed our mark. It missed on 3d metals on a site, on interstitials, in Ge, on single acceptors, on interstitial hydrogen and on 3d metals. The tests of the method as it's run here weren't blind: the calculation, and our rules for which values count, were refined after results on those cases had been seen, though nothing was fitted to them. In earlier blind tests against measurement, all three passed our mark on hydrogen and missed it on single donors, and r²SCAN passed it on 3d metals and missed it on single acceptors. A level in the gap is never negative, so the tally of signs says nothing here."], "members": [{"member": "GeSi3 (P-4m2)", "r²SCAN": 0.41, "HSE06": 0.48, "DD-RSH-CAM": 0.46}, {"member": "GeSi (F-43m)", "note": "It is (+1/−1) in HSE06.", "r²SCAN": 0.58, "HSE06": 0.59, "DD-RSH-CAM": 0.56}, {"member": "Si (Fd-3m)", "r²SCAN": 0.49, "HSE06": 0.53, "DD-RSH-CAM": 0.51}, {"member": "Si2CN4 (Aea2)", "note": "It rests on a trapped carrier's orbital in r²SCAN.", "r²SCAN": 5.17, "HSE06": 5.51, "DD-RSH-CAM": 6.35}, {"member": "Si3N4 (P6_3/m)", "note": "It isn't settled in DD-RSH-CAM. It was also given starting structures that our other runs suggested, which other members may have lacked.", "r²SCAN": 5.09, "HSE06": 5.64}, {"member": "ZrSiO4 (I4_1/amd)", "note": "It is (+2/0) in HSE06. It rests on a trapped carrier's orbital in r²SCAN.", "r²SCAN": 5.23, "HSE06": 5.28, "DD-RSH-CAM": 5.78}, {"member": "Si3N4 (P31c)", "note": "It is (+2/0) in HSE06 and DD-RSH-CAM.", "r²SCAN": 4.74, "HSE06": 5.15, "DD-RSH-CAM": 5.78}, {"member": "Si2ON2 (Cmc2_1)", "note": "It rests on a trapped carrier's orbital in r²SCAN.", "r²SCAN": 5.72, "HSE06": 6.16, "DD-RSH-CAM": 6.74}, {"member": "HfSiO4 (I4_1/amd)", "note": "It is (+2/0) in HSE06. It rests on a trapped carrier's orbital in r²SCAN.", "r²SCAN": 5.93, "HSE06": 6.08, "DD-RSH-CAM": 6.58}, {"member": "SiO2 (P3_221)", "note": "It was also given starting structures that our other runs suggested, which other members may have lacked.", "r²SCAN": 6.89, "HSE06": 7.13, "DD-RSH-CAM": 8.02}], "agreement": {"margin": 0.05, "all methods": {"on_each_member's_sign": {"agree": 10, "disagree": 0}, "on_each_pair's_order": {"agree": 38, "disagree": 4, "too_close_to_tell": 3}}, "HSE06 against r²SCAN": {"on_each_member's_sign": {"agree": 10, "disagree": 0}, "on_each_pair's_order": {"agree": 40, "disagree": 4, "too_close_to_tell": 1}, "mean_difference": 0.23, "mean_absolute_difference_as_percent_of_the_mean_size": 5.7, "mean_absolute_difference_in_changes_between_members_as_percent_of_their_mean_size": 8.4}, "DD-RSH-CAM against r²SCAN": {"on_each_member's_sign": {"agree": 9, "disagree": 0}, "on_each_pair's_order": {"agree": 31, "disagree": 2, "too_close_to_tell": 3}, "mean_difference": 0.624, "mean_absolute_difference_as_percent_of_the_mean_size": 16.1, "mean_absolute_difference_in_changes_between_members_as_percent_of_their_mean_size": 20.0}}}, {"quantity": "the acceptor level, at which it turns negative, in eV above the valence-band top", "methods_and_checks": ["Each member is one guest atom in a supercell at one k-point, corrected for the cell's size, and usually by a larger cell in r²SCAN, which in narrow gaps has four. With VASP its structures were searched for in PBEsol and relaxed in r²SCAN, with rVV10 where that is named. The hybrids HSE06 and DD-RSH-CAM, in our DFT code, start mainly from those and from each other's, and r²SCAN's levels are set against HSE06's band edges, so the three aren't independent. Spin–orbit coupling is left out. Where an element has several sites, members may be on different ones. A value that isn't settled is left out, and the members' own records have further doubts. On 104 measured levels r²SCAN was 14% of the gap off on average, which passed our mark. It missed on 3d metals on a site and in Ge. On 105 measured levels HSE06 was 13% of the gap off on average, which passed our mark. It missed on 3d metals on a site, on interstitials and in Ge. On 98 measured levels DD-RSH-CAM was 16% of the gap off on average, which passed our mark. It missed on 3d metals on a site, on interstitials, in Ge, on single acceptors, on interstitial hydrogen and on 3d metals. The tests of the method as it's run here weren't blind: the calculation, and our rules for which values count, were refined after results on those cases had been seen, though nothing was fitted to them. In earlier blind tests against measurement, all three passed our mark on hydrogen and missed it on single donors, and r²SCAN passed it on 3d metals and missed it on single acceptors. A level in the gap is never negative, so the tally of signs says nothing here."], "members": [{"member": "GeSi3 (P-4m2)", "r²SCAN": 0.61, "HSE06": 0.5, "DD-RSH-CAM": 0.48}, {"member": "GeSi (F-43m)", "note": "It is (+1/−1) in HSE06.", "r²SCAN": 0.57, "HSE06": 0.5, "DD-RSH-CAM": 0.47}, {"member": "Si (Fd-3m)", "r²SCAN": 0.81, "HSE06": 0.72, "DD-RSH-CAM": 0.7}, {"member": "Si2CN4 (Aea2)", "r²SCAN": 2.65, "HSE06": 2.19, "DD-RSH-CAM": 2.93}, {"member": "Si3N4 (P6_3/m)", "note": "It was also given starting structures that our other runs suggested, which other members may have lacked.", "r²SCAN": 3.21, "HSE06": 3.04, "DD-RSH-CAM": 3.76}, {"member": "ZrSiO4 (I4_1/amd)", "r²SCAN": 4.76, "HSE06": 4.57, "DD-RSH-CAM": 5.52}, {"member": "Si3N4 (P31c)", "r²SCAN": 3.05, "HSE06": 2.91, "DD-RSH-CAM": 3.86}, {"member": "Si2ON2 (Cmc2_1)", "r²SCAN": 3.78, "HSE06": 3.4, "DD-RSH-CAM": 4.38}, {"member": "HfSiO4 (I4_1/amd)", "r²SCAN": 4.93, "HSE06": 4.79, "DD-RSH-CAM": 5.79}, {"member": "SiO2 (P3_221)", "note": "It was also given starting structures that our other runs suggested, which other members may have lacked.", "r²SCAN": 5.14, "HSE06": 4.87, "DD-RSH-CAM": 6.99}], "agreement": {"margin": 0.05, "all methods": {"on_each_member's_sign": {"agree": 10, "disagree": 0}, "on_each_pair's_order": {"agree": 43, "disagree": 1, "too_close_to_tell": 1}}, "HSE06 against r²SCAN": {"on_each_member's_sign": {"agree": 10, "disagree": 0}, "on_each_pair's_order": {"agree": 44, "disagree": 0, "too_close_to_tell": 1}, "mean_difference": -0.202, "mean_absolute_difference_as_percent_of_the_mean_size": 6.8, "mean_absolute_difference_in_changes_between_members_as_percent_of_their_mean_size": 6.9}, "DD-RSH-CAM against r²SCAN": {"on_each_member's_sign": {"agree": 10, "disagree": 0}, "on_each_pair's_order": {"agree": 43, "disagree": 1, "too_close_to_tell": 1}, "mean_difference": 0.537, "mean_absolute_difference_as_percent_of_the_mean_size": 20.5, "mean_absolute_difference_in_changes_between_members_as_percent_of_their_mean_size": 32.4}}}, {"quantity": "formation energy from the elements at 0 K, with the Fermi level in mid-gap, in eV", "methods_and_checks": ["The guest comes from its element at 0 K, and any atom that it replaces returns to its own, so no compound limits their chemical potentials. The Fermi level is in the middle of HSE06's gap, and each method has its own lowest charge there. The elements have r²SCAN's structures and magnetic orders in each method, but for weak moments and moves worth under 0.05 eV, and any change that r²SCAN found in a larger supercell is added in each. Unless it's noted otherwise, the r²SCAN and rev-vdW-DF2 values are VASP's, shifted by our DFT code's difference from it on single points in r²SCAN. The HSE06 value comes from the same code and supercells as its levels, with no dispersion forces. The rev-vdW-DF2 value comes from single points in VASP on r²SCAN's structures and spins, at each charge within 0.5 eV of the lowest in r²SCAN. HSE06's and rev-vdW-DF2's formation energies haven't been checked against measurements."], "members": [{"member": "GeSi3 (P-4m2)", "note": "The charge in mid-gap is +1 in r²SCAN, 0 in HSE06, −1 in rev-vdW-DF2. HSE06's value rests on elemental Ce, and a hybrid is poorly suited to a metal with partly filled d bands.", "r²SCAN": 2.16, "HSE06": 1.57, "rev-vdW-DF2": 2.38}, {"member": "GeSi (F-43m)", "note": "The charge in mid-gap is 0 in r²SCAN, −1 in HSE06, −1 in rev-vdW-DF2. HSE06's value rests on elemental Ce, and a hybrid is poorly suited to a metal with partly filled d bands.", "r²SCAN": 2.0, "HSE06": 1.32, "rev-vdW-DF2": 2.01}, {"member": "Si (Fd-3m)", "note": "HSE06's value rests on elemental Ce, and a hybrid is poorly suited to a metal with partly filled d bands.", "r²SCAN": 2.44, "HSE06": 1.81, "rev-vdW-DF2": 2.71}, {"member": "Si2CN4 (Aea2)", "note": "The charge in mid-gap is −1 in r²SCAN, −1 in HSE06, 0 in rev-vdW-DF2. HSE06's value rests on elemental Ce, and a hybrid is poorly suited to a metal with partly filled d bands.", "r²SCAN": 0.28, "HSE06": -0.29, "rev-vdW-DF2": 0.5}, {"member": "Si3N4 (P6_3/m)", "note": "HSE06's value rests on elemental Ce, and a hybrid is poorly suited to a metal with partly filled d bands. It was also given starting structures that our other runs suggested, which other members may have lacked.", "r²SCAN": 2.94, "HSE06": 2.36, "rev-vdW-DF2": 3.24}, {"member": "ZrSiO4 (I4_1/amd)", "note": "HSE06's value rests on elemental Ce, and a hybrid is poorly suited to a metal with partly filled d bands.", "r²SCAN": 2.5, "HSE06": 2.01, "rev-vdW-DF2": 2.5}, {"member": "Si3N4 (P31c)", "note": "HSE06's value rests on elemental Ce, and a hybrid is poorly suited to a metal with partly filled d bands.", "r²SCAN": 2.71, "HSE06": 2.07, "rev-vdW-DF2": 2.85}, {"member": "Si2ON2 (Cmc2_1)", "note": "HSE06's value rests on elemental Ce, and a hybrid is poorly suited to a metal with partly filled d bands.", "r²SCAN": 2.07, "HSE06": 1.74, "rev-vdW-DF2": 1.98}, {"member": "HfSiO4 (I4_1/amd)", "note": "HSE06's value rests on elemental Ce, and a hybrid is poorly suited to a metal with partly filled d bands.", "r²SCAN": 2.71, "HSE06": 2.31, "rev-vdW-DF2": 2.81}, {"member": "SiO2 (P3_221)", "note": "HSE06's value rests on elemental Ce, and a hybrid is poorly suited to a metal with partly filled d bands. It was also given starting structures that our other runs suggested, which other members may have lacked.", "r²SCAN": 0.56, "HSE06": 0.12, "rev-vdW-DF2": 0.41}], "agreement": {"margin": 0.1, "all methods": {"on_each_member's_sign": {"agree": 9, "disagree": 1}, "on_each_pair's_order": {"agree": 36, "disagree": 2, "too_close_to_tell": 7}}, "HSE06 against r²SCAN": {"on_each_member's_sign": {"agree": 9, "disagree": 1}, "on_each_pair's_order": {"agree": 38, "disagree": 0, "too_close_to_tell": 7}, "mean_difference": -0.535, "mean_absolute_difference_as_percent_of_the_mean_size": 26.3, "mean_absolute_difference_in_changes_between_members_as_percent_of_their_mean_size": 13.8}, "rev-vdW-DF2 against r²SCAN": {"on_each_member's_sign": {"agree": 10, "disagree": 0}, "on_each_pair's_order": {"agree": 39, "disagree": 0, "too_close_to_tell": 6}, "mean_difference": 0.102, "mean_absolute_difference_as_percent_of_the_mean_size": 7.4, "mean_absolute_difference_in_changes_between_members_as_percent_of_their_mean_size": 18.9}}}]}